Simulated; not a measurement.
{"formula": "Ni2Cu3Ga8", "space_group": "Cmmm", "property": "electric field gradients and quadrupole couplings", "method": {"name": "r²SCAN", "program": "dft", "known_error": "In our tests on 74 crystals, 83 quadrupole couplings of various elements lay typically 10% from the measured ones, and within 25% four times in five, though small ones can be far off."}, "caution": "Some of these results are doubtful; see the notes after them.", "values": {"sites": null}, "structure": {"cell": {"a": 8.053, "b": 11.64, "c": 4.021}, "sites": [["Ni", "4i", 0, 0.2508, 0], ["Cu", "2a", 0, 0, 0], ["Cu", "4h", 0.2439, 0, 0.5], ["Ga", "4j", 0, 0.1409, 0.5], ["Ga", "4j", 0, 0.3752, 0.5], ["Ga", "8p", 0.2427, 0.3666, 0]], "relaxed_in": "r²SCAN", "starting_structure": "a calculated one from the Alexandria database"}, "ground_state": {"method": "r²SCAN", "program": "dft", "energy_above_hull_meV_per_atom": 30, "magnetic_order": "none"}, "notes_on_the_results": {"notes": ["The gradients are for atoms at rest. Vzz is the tensor's principal value of largest size, in 10²¹ V/m², and η its asymmetry. C_Q is the size of eQVzz/h, for ⁶³Cu, which has spin 3/2 and Q = −220 mb (Stone, IAEA, INDC(NDS)-0833, 2021). A site's number counts its element's sites in the structure's order. None is given as a value, since a gradient at Cu didn't settle.", "The gradient at Cu1 didn't settle, since its Vzz of about +0.20 changes by 0.16 on a coarser mesh of k-points.", "At Cu2, Vzz = −1.08 along b and η = 0.03, so ⁶³Cu has C_Q = 5.73 MHz and its NQR line at 2.87 MHz. A coarser mesh of k-points changes it by 14%.", "By Löwdin's projections, Cu2's d orbitals hold 9.68 electrons, and dxy + dx²−y² − (dxz + dyz)/2 − dz² is +0.01, with z along the axis of Vzz. These counts move charge from anions to cations, so they compare only between sites with like neighbours, and to about 0.03 electron. A positive imbalance makes Vzz more positive, but uneven p orbitals, which aren't counted, often outweigh it.", "Vzz at other sites: Ni +1.51, Ga1 +5.71 (with η = 0.83, so of unsure sign), Ga2 −1.63, Ga3 −4.66.", "At another element's site that isn't called unsure, a coarser mesh of k-points may change the gradient by up to a quarter, or by 0.04 × 10²¹ V/m² where it is small."]}, "run_times": {"this_property": ["r²SCAN single point with electric field gradients (13 atoms, 960 k-points): 25 s on 16 vCPUs (AMD EPYC).", "r²SCAN single point with electric field gradients (13 atoms, 432 k-points): 41 s on 4 vCPUs (AMD EPYC).", "r²SCAN single point (13 atoms, 540 k-points): 22 s on 16 vCPUs (AMD EPYC).", "Together these used 15 vCPU-minutes."]}}